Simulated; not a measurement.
{"formula": "GeO2", "space_group": "P4_2/mnm", "property": "relaxed structure and formation energy", "method": {"name": "r²SCAN", "program": "dft", "known_error": "On oxides and halides in our tests, it missed measured formation enthalpies by 0.07 eV per atom and volumes by 1% on average. Its competing phases and elements may have used one too. Put on one zero, their energies agreed within 0.13 meV per atom in nine of ten, but about one magnetic run in fifty ended in another state."}, "notes": ["A learned potential took the relaxation's first steps, and DFT finished it. No distortion of lower symmetry was looked for, except any that an order of spins or orbitals brings, so the crystal may be unstable against one.", "The hull is built from a list of measured and predicted phases of these elements, in the same method. Most of those were relaxed by a learned potential and then loosely by DFT, which in a few left the potential's cell as it was.", "The formation energy is relative to diamond Ge and O₂ molecules.", "The gap in r²SCAN is typically 20 to 30% too narrow, by our tests."], "structure": {"cell": {"a": 4.411, "c": 2.87}, "sites": [["Ge", "2a", 0, 0, 0], ["O", "4f", 0.306, 0.306, 0]], "relaxed_in": "r²SCAN", "before_relaxation": {"source": "a measured one from the Crystallography Open Database", "space_group": "P4_2/mnm", "cell": {"a": 4.397, "c": 2.863}, "sites": [["Ge", "2a", 0, 0, 0], ["O", "4f", 0.3063, 0.3063, 0]]}}, "values": {"formation_energy_eV_per_atom": -1.818, "energy_above_hull_meV_per_atom": 0, "cohesive_energy_eV_per_atom": 5.0, "band_gap_eV": 2.51, "gap_is_direct": true, "least_direct_gap_eV": 2.51, "density_g_per_cm3": 6.22, "volume_Å3_per_atom": 9.31, "magnetic_order": "none", "dimensions_of_bonding": 3, "is_polar": false, "nearest_neighbours_Å": {"Ge–O": 1.88}, "neighbours": {"Ge": "6 O (4 at 1.88 and 2 at 1.91 Å) [GeO₆ octahedron, angles 80 to 100°]", "O": "3 Ge (2 at 1.88 and 1 at 1.91 Å)"}, "shortest_distances_of_other_pairs_Å": {"Ge–Ge": 2.87}, "lowest_mixture_of_other_formulas": [{"formula": "Ge7O16", "space_group": "P-43m", "share_of_atoms": 0.697, "formation_energy_eV_per_atom": -1.255, "structure_is_from": "the Materials Project"}, {"formula": "Ge2O3", "space_group": "R-3", "share_of_atoms": 0.303, "formation_energy_eV_per_atom": -1.557, "structure_is_from": "OQMD"}], "energy_above_that_mixture_meV_per_atom": -472}, "measured": ["Measured at an unlisted temperature: a = 4.397 Å and c = 2.863 Å (Haines et al., Physics and Chemistry of Minerals, 2000; COD 9006849). The relaxed volume is 0.9% larger. In the measured cell, the relaxed fractional coordinates put every atom within 0.01 Å of its measured place.", "The measured enthalpy of formation is −2.004 eV per atom, at 298 K, by fluorine reaction calorimetry, taken here to be of the form with space group P4_2/mnm (Gross et al., Transactions of the Faraday Society, 1966).", "The measured band gap is 4.68 eV, at 10 K, by optical absorption, taken here to be of the form with space group P4_2/mnm (quoted by Niedermeier et al., arXiv:2011.08928, 2020).", "The measured bulk modulus is 259 GPa (quoted by Kumar et al., arXiv:2609.09469, 2026).", "The measured standard entropy is 13.23 J/(K·mol of atoms), at 298 K (quoted by the CRC Handbook of Chemistry and Physics, 2000).", "The measured highest Raman-active phonon that isn't an LO mode is 873 cm⁻¹, by Raman spectroscopy (Micoulaut et al., arXiv:cond-mat/0609730, 2006).", "The measured static permittivity is 14.5, in the basal plane (quoted by Bushick et al., arXiv:1911.09750, 2019).", "The measured elastic constants are C₁₁ = 337.2 GPa, C₁₂ = 188.2 GPa, C₁₃ = 187.4 GPa, C₃₃ = 599.4 GPa, C₄₄ = 161.5 GPa and C₆₆ = 258.4 GPa (quoted by Kumar et al., arXiv:2609.09469, 2026).", "A measured enthalpy of formation is usually for about 298 K, and from the elements in their standard states. It includes zero-point motion and the heat that the compound and its elements take up from 0 K, which a calculated formation energy leaves out.", "A measured gap includes the effects of vibrations and of spin–orbit coupling, which usually narrow it, and an optical one is lower again by the exciton's binding. Where the gap is indirect, a value that isn't said to be direct or indirect may be the lowest direct gap.", "Measured: band gap 4.68 eV (rutile).", "Measured: band gap 4.6 eV (rutile, single crystal, spectroscopic ellipsometry).", "Measured: band gap 4.68 eV (rutile, 10 K, optical absorption).", "Measured: cohesive energy 340.9 kcal/mol (rutile).", "Measured: cohesive energy 340.9 kcal/mol, or 4.928 eV per atom (rutile).", "Measured: density 6.3 g/cm³ (tetragonal).", "Measured: density 6.24 g/cm³ (tetragonal).", "Measured: density 6.239 g/cm³ (α, tetragonal, 293 K).", "Measured: formation enthalpy -580.1 kJ/mol (298.15 K).", "Measured: formation enthalpy -580.1 kJ/mol, or -2.004 eV/atom (298.15 K).", "Measured: formation enthalpy -580.2 kJ/mol (crII, 298.15 K).", "Measured: optical gap 5.35 eV (rutile, direct-allowed transition).", "Measured: volume 9.23 Å³/atom (diffraction).", "Measured: volume 9.20 Å³/atom (diffraction).", "Measured: volume 9.22 Å³/atom (diffraction)."], "notes_on_the_results": {"notes": ["Through its 6 O, Ge shares edges with 2 Ge, and corners with 8 Ge (Ge–O–Ge 130°).", "Another structure of this formula, in space group Pbcn, lies 19 meV per atom above the crystal.", "The relaxed crystal is itself among the listed phases, one from the Materials Project, and the Materials Project or the COD lists a sample in its space group.", "No moments survive from a start with parallel spins.", "The band gap is direct, at Γ."]}, "run_times": {"relaxation_and_ground_state": ["r²SCAN single point, 2 runs (6 atoms): 5 s (648 k-points) and 6 s (160 k-points, spin-polarised) on 4 vCPUs (AMD EPYC).", "r²SCAN relaxation (6 atoms, 160 k-points, 4 steps): 6 s on 4 vCPUs (AMD EPYC).", "r²SCAN single point with band energies, 2 runs (6 atoms, 160 k-points): 4 s (bands at 3 k-points) and 6 s (bands at 118 k-points) on 4 vCPUs (AMD EPYC).", "Together these used 1.8 vCPU-minutes."]}}